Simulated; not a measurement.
{"material": "amorphous SiO₂/largely crystalline HfO₂ with an oxide layer of 50% La and 50% Zr", "family": "dipole layers between amorphous silica and largely crystalline hafnia", "design": {"dopant": "Zr", "codopant": "La", "share": 50}, "added_cations_1e14_per_cm2": {"La": 3.63, "Zr": 3.63}, "method": "Learned potentials made this structure. NEP89 quenched the two films, and PET-MAD relaxed them, and then, with every mass set to 25 u, melted the middle of the stack at 5000 K, held it at 3200 K for 4.5 ps, cooled it to 1400 K in 9 ps and then to 100 K, and relaxed it. r²SCAN at 500 eV (PAW, Γ point, dipole correction) then relaxed it for up to 12 steps, towards 0.12 eV/Å. Atoms tagged 0 stayed where the potentials put them, and those tagged 2 moved as one body. The undoped stacks' and crystalline oxides' values were calculated beforehand in the DFT code, with the same PAW files. A threshold shift is the vacuum step of a blank, which is the same stack with a layer of HfO₂, less this stack's.", "check_against_measurements": "This method missed its check: for six elements, differences between mean shifts were 0.32 V off, where 0.25 was allowed and predicting no change gives 0.44. That supports a large change's direction, and not its size. The other quantities are unchecked. No measured shift was compared for Zr.", "limits": "There is no silicon channel, gate metal or fixed charge, and the layer was put at the interface by hand. The potentials have no explicit long-range electrostatics. PET-MAD's energies favour large dipoles more than r²SCAN's do, so it probably exaggerates differences between layers. The slab's free faces can set its gap. The melt's height is fixed by an assumed volume for each oxide, which the added thickness mostly repeats.", "note": "This is one small glass. Its step scatters from glass to glass by 0.6 to 1.2 V, depending on the layer, so only the mean of many is a prediction. A state's shares are as the DFT code divides it among the atoms, and another division would give other shares.", "zero_of_the_shifts": "The blank only adds HfO₂ to HfO₂, which should shift nothing, yet its vacuum step lies 0.26 ± 0.05 V from that of the stack with no layer, for an unknown cause. So the zero of these shifts is unsure by about that much, and those from the blank were mostly more negative than the measured ones.", "threshold_shift_of_all_cells_V": {"mean": -0.437, "standard_error": 0.067, "cells": 128, "mean_from_the_stack_with_no_layer": -0.173}, "r2SCAN": {"vacuum_step_hafnia_less_silica_eV": -1.089, "slab_gap_eV": 4.281, "highest_filled_state_shares": {"Si": 0.0, "O": 0.95, "Hf": 0.04, "Zr": 0.0, "La": 0.01}, "lowest_empty_state_shares": {"Si": 0.0, "O": 0.4, "Hf": 0.6, "Zr": 0.0, "La": 0.0}, "threshold_shift_V": -0.695, "largest_force_left_eV_per_angstrom": 0.072, "dopants": {"La": {"effective_coordination_number": 5.75, "oxygen_bond_angstrom": 2.433, "share_of_its_oxygens_on_Si": 0.35, "share_of_its_oxygens_on_Hf": 0.5}, "Zr": {"effective_coordination_number": 5.41, "oxygen_bond_angstrom": 2.093, "share_of_its_oxygens_on_Si": 0.45, "share_of_its_oxygens_on_Hf": 0.45}}, "Si_O_Si_bridges": 42, "oxygens_on_one_Si": 12, "O_O_bonds": 0}, "structure_from_the_learned_potentials": {"cell_angstrom": [10.5, 10.5, 29.0], "elements": "Si Si Si O O Si O Si O O O O O Si O Si O Si O O O Si O O Si O O O O O Si Si Si O Si Si O Si O O O O Si O Si O O O O O Si Si O O O Si Si O O O Si O O Si O O O O O O O O O O Hf O Hf Hf Hf O O Hf O O O O O O Hf Hf O Hf Hf O O Hf Hf O O Hf Hf Hf O O O Hf O Hf O Hf Hf O O O O O Hf O O Hf O O O O O O O O O O Hf O O O O O Hf O O Hf O O O Hf O Zr O Zr O O O O La O O La O O Zr O La O O Zr O La", "tags": "0111111110000101010111011111001000110011111001111100000000010000100101112111222211211221122121221212212121112212111211221111212112112221212222211111111111111111111111", "positions_angstrom": [[6.223, 4.49, 6.454], [6.325, 3.9, 9.637], [9.625, 2.189, 11.171], [3.109, 2.448, 11.637], [10.206, 6.65, 15.685], [1.136, 5.639, 10.614], [1.035, 4.898, 9.196], [3.742, 7.225, 14.252], [10.32, 8.704, 11.01], [4.187, 0.811, 5.804], [7.568, 8.087, 5.905], [6.368, 3.982, 7.982], [7.666, 4.291, 5.706], [5.048, 3.436, 14.125], [9.73, 7.758, 7.386], [1.931, 1.928, 12.647], [4.166, 2.169, 7.998], [8.161, 3.798, 13.495], [9.373, 4.705, 7.641], [0.621, 2.076, 11.734], [2.166, 0.384, 13.185], [3.062, 9.635, 12.595], [4.89, 8.663, 6.259], [4.87, 6.834, 13.152], [8.409, 5.814, 11.313], [7.433, 4.997, 10.276], [10.059, 5.649, 11.205], [6.777, 9.913, 10.485], [3.679, 10.112, 8.097], [10.27, 10.38, 7.114], [6.243, 0.992, 10.913], [9.988, 9.17, 8.128], [6.169, 7.696, 6.714], [6.127, 0.39, 8.279], [6.938, 9.493, 8.883], [3.687, 3.952, 11.467], [9.416, 6.224, 5.357], [9.2, 7.764, 5.852], [9.638, 3.12, 9.834], [2.31, 4.887, 11.475], [4.583, 9.863, 12.914], [7.114, 9.04, 13.587], [1.256, 8.636, 10.316], [8.571, 9.499, 8.805], [10.389, 3.931, 8.653], [7.926, 7.35, 11.622], [6.736, 2.393, 10.148], [9.018, 0.729, 11.053], [1.725, 7.092, 10.372], [9.064, 3.786, 14.802], [9.216, 4.729, 6.01], [3.746, 9.859, 6.477], [6.428, 7.874, 8.338], [5.076, 3.48, 5.849], [2.205, 9.547, 5.936], [0.645, 10.102, 5.781], [0.906, 2.618, 6.111], [0.977, 9.071, 8.748], [0.717, 1.18, 5.309], [4.791, 4.183, 10.259], [3.995, 2.358, 6.378], [5.842, 6.102, 6.416], [2.51, 2.918, 5.985], [4.596, 0.791, 8.76], [4.687, 0.871, 10.356], [0.59, 2.769, 7.731], [10.373, 3.712, 5.434], [2.468, 9.414, 11.086], [10.183, 8.895, 5.086], [4.609, 1.91, 14.343], [1.811, 2.762, 14.005], [8.765, 3.029, 12.255], [9.621, 4.827, 22.092], [7.927, 8.81, 20.422], [9.684, 1.657, 19.59], [3.169, 7.132, 17.623], [0.872, 0.692, 22.385], [6.121, 8.601, 23.482], [2.617, 3.354, 23.484], [6.121, 10.075, 22.093], [2.604, 1.79, 18.484], [9.102, 0.386, 16.653], [6.12, 2.102, 21.9], [7.976, 5.328, 12.857], [9.659, 10.269, 18.658], [4.369, 2.058, 23.857], [0.87, 2.063, 23.857], [5.966, 10.258, 18.738], [5.868, 4.732, 19.624], [9.62, 3.356, 23.485], [2.622, 10.077, 22.099], [9.649, 5.229, 19.435], [6.117, 3.353, 23.484], [0.85, 6.06, 20.281], [0.871, 7.311, 23.858], [9.624, 8.605, 23.486], [5.977, 1.499, 19.762], [2.621, 2.105, 21.899], [8.949, 8.897, 16.382], [4.37, 0.691, 22.384], [4.368, 5.939, 22.378], [6.776, 7.12, 13.563], [6.124, 7.351, 21.895], [4.007, 8.67, 19.541], [7.866, 2.058, 23.856], [9.813, 8.696, 19.902], [0.244, 3.465, 19.635], [2.604, 10.289, 19.406], [7.871, 7.308, 23.851], [0.87, 5.944, 22.382], [6.123, 8.491, 19.834], [0.866, 4.505, 23.911], [6.769, 3.034, 18.803], [2.728, 4.901, 18.839], [4.854, 4.224, 15.5], [4.369, 4.499, 23.906], [8.564, 6.976, 16.762], [1.394, 8.64, 19.733], [9.626, 2.107, 21.901], [2.621, 8.603, 23.484], [7.526, 1.022, 15.534], [5.45, 5.069, 17.773], [2.65, 8.316, 13.566], [4.541, 3.278, 20.071], [7.869, 4.5, 23.907], [4.529, 6.169, 20.298], [9.623, 10.077, 22.098], [7.798, 5.444, 20.243], [0.931, 0.795, 20.297], [6.12, 4.824, 22.092], [2.686, 6.937, 19.606], [9.093, 2.115, 17.728], [4.372, 7.306, 23.851], [2.619, 7.354, 21.898], [9.631, 7.357, 21.898], [4.19, 0.693, 20.366], [7.869, 5.939, 22.38], [7.886, 1.084, 20.336], [2.617, 4.827, 22.096], [7.87, 0.689, 22.385], [4.373, 9.748, 23.909], [7.869, 9.749, 23.91], [0.873, 9.753, 23.914], [2.489, 3.181, 19.821], [6.69, 3.414, 14.002], [8.739, 9.441, 11.967], [7.293, 6.421, 15.315], [5.98, 0.242, 14.263], [9.534, 7.199, 18.676], [6.341, 7.733, 18.055], [9.794, 9.462, 13.546], [6.575, 1.098, 12.453], [0.784, 4.637, 14.946], [2.753, 6.12, 14.923], [4.654, 7.774, 15.472], [7.314, 3.506, 16.577], [2.812, 9.884, 17.461], [2.206, 3.842, 16.474], [3.609, 5.252, 16.862], [0.424, 0.459, 15.921], [0.61, 8.728, 15.115], [8.846, 5.022, 17.598], [4.872, 10.378, 15.94], [4.605, 8.838, 17.219], [4.49, 4.22, 12.84], [2.707, 1.452, 16.048]]}, "structure_after_r2SCAN": {"cell_angstrom": [10.5, 10.5, 29.0], "elements": "Si Si Si O O Si O Si O O O O O Si O Si O Si O O O Si O O Si O O O O O Si Si Si O Si Si O Si O O O O Si O Si O O O O O Si Si O O O Si Si O O O Si O O Si O O O O O O O O O O Hf O Hf Hf Hf O O Hf O O O O O O Hf Hf O Hf Hf O O Hf Hf O O Hf Hf Hf O O O Hf O Hf O Hf Hf O O O O O Hf O O Hf O O O O O O O O O O Hf O O O O O Hf O O Hf O O O Hf O Zr O Zr O O O O La O O La O O Zr O La O O Zr O La", "tags": "0111111110000101010111011111001000110011111001111100000000010000100101112111222211211221122121221212212121112212111211221111212112112221212222211111111111111111111111", "positions_angstrom": [[6.223, 4.49, 6.454], [6.32, 3.95, 9.624], [9.614, 2.22, 11.144], [3.116, 2.525, 11.56], [10.319, 7.048, 15.395], [1.134, 5.7, 10.551], [1.031, 4.941, 9.143], [3.693, 7.323, 14.14], [10.33, 8.791, 11.05], [4.187, 0.811, 5.804], [7.568, 8.087, 5.905], [6.368, 3.982, 7.982], [7.666, 4.291, 5.706], [4.976, 3.55, 14.094], [9.73, 7.758, 7.386], [1.921, 2.006, 12.546], [4.166, 2.169, 7.998], [8.125, 3.864, 13.465], [9.373, 4.705, 7.641], [0.634, 1.987, 11.59], [2.212, 0.497, 13.156], [3.105, 9.758, 12.517], [4.89, 8.663, 6.259], [4.885, 7.009, 13.095], [8.418, 5.884, 11.239], [7.435, 5.058, 10.224], [10.065, 5.719, 11.152], [6.759, 9.924, 10.471], [3.679, 10.112, 8.097], [10.27, 10.38, 7.114], [6.265, 1.033, 10.873], [9.988, 9.17, 8.128], [6.169, 7.696, 6.714], [6.127, 0.39, 8.279], [6.935, 9.494, 8.88], [3.676, 4.037, 11.428], [9.416, 6.224, 5.357], [9.2, 7.764, 5.852], [9.617, 3.211, 9.856], [2.285, 4.941, 11.422], [4.64, 9.955, 12.737], [7.148, 9.111, 13.519], [1.248, 8.701, 10.327], [8.571, 9.499, 8.805], [10.389, 3.931, 8.653], [7.94, 7.419, 11.544], [6.728, 2.454, 10.133], [8.925, 0.822, 10.882], [1.726, 7.157, 10.369], [8.978, 3.97, 14.801], [9.216, 4.729, 6.01], [3.746, 9.859, 6.477], [6.428, 7.874, 8.338], [5.076, 3.48, 5.849], [2.205, 9.547, 5.936], [0.645, 10.102, 5.781], [0.906, 2.618, 6.111], [0.977, 9.071, 8.748], [0.717, 1.18, 5.309], [4.799, 4.264, 10.242], [3.995, 2.358, 6.378], [5.842, 6.102, 6.416], [2.51, 2.918, 5.985], [4.596, 0.791, 8.76], [4.701, 0.914, 10.346], [0.59, 2.769, 7.731], [10.373, 3.712, 5.434], [2.467, 9.516, 11.034], [10.183, 8.895, 5.086], [4.566, 2.009, 14.193], [1.73, 2.928, 13.838], [8.846, 3.026, 12.328], [9.337, 5.421, 21.969], [7.678, 9.354, 20.297], [9.412, 2.164, 19.465], [2.717, 7.566, 17.456], [0.588, 1.286, 22.262], [5.836, 9.194, 23.359], [2.332, 3.948, 23.361], [5.836, 10.668, 21.97], [2.412, 2.299, 18.33], [8.992, 0.813, 16.542], [5.836, 2.696, 21.776], [7.996, 5.378, 12.772], [9.429, 10.762, 18.572], [4.085, 2.651, 23.734], [0.586, 2.656, 23.734], [5.747, 10.957, 18.646], [5.592, 5.378, 19.479], [9.336, 3.95, 23.361], [2.338, 10.671, 21.976], [9.39, 5.735, 19.344], [5.833, 3.947, 23.361], [0.548, 6.63, 20.16], [0.586, 7.904, 23.735], [9.339, 9.199, 23.363], [5.709, 2.172, 19.665], [2.337, 2.698, 21.776], [9.033, 9.295, 16.251], [4.086, 1.284, 22.261], [4.084, 6.533, 22.254], [6.804, 7.217, 13.416], [5.839, 7.945, 21.772], [3.694, 9.18, 19.368], [7.582, 2.652, 23.732], [9.545, 9.142, 19.761], [-0.026, 3.982, 19.512], [2.353, 10.814, 19.246], [7.587, 7.902, 23.728], [0.586, 6.538, 22.258], [5.837, 9.27, 19.743], [0.582, 5.098, 23.788], [6.601, 3.701, 18.76], [2.421, 5.38, 18.676], [4.673, 4.228, 15.519], [4.085, 5.093, 23.782], [8.739, 7.335, 16.476], [1.117, 9.198, 19.606], [9.342, 2.701, 21.778], [2.337, 9.197, 23.361], [7.376, 1.21, 15.416], [5.181, 5.621, 17.61], [2.666, 8.484, 13.518], [4.292, 3.852, 19.9], [7.584, 5.094, 23.784], [4.169, 6.681, 20.186], [9.339, 10.671, 21.974], [7.533, 6.04, 20.108], [0.713, 1.399, 20.157], [5.835, 5.418, 21.969], [2.37, 7.443, 19.469], [8.824, 2.559, 17.599], [4.088, 7.9, 23.728], [2.335, 7.948, 21.774], [9.347, 7.95, 21.775], [3.923, 1.242, 20.243], [7.585, 6.533, 22.257], [7.61, 1.666, 20.228], [2.333, 5.421, 21.973], [7.586, 1.283, 22.261], [4.088, 10.341, 23.786], [7.585, 10.343, 23.787], [0.588, 10.347, 23.791], [2.216, 3.668, 19.676], [6.616, 3.603, 13.952], [8.702, 9.598, 11.924], [7.324, 6.636, 15.223], [5.948, 0.359, 14.187], [9.304, 7.679, 18.494], [5.91, 8.295, 18.082], [9.761, 9.944, 13.441], [6.664, 1.153, 12.397], [0.683, 4.882, 14.643], [2.682, 6.16, 14.616], [4.414, 7.636, 15.562], [7.158, 4.053, 16.515], [2.574, 10.366, 17.291], [1.992, 4.226, 16.303], [3.374, 5.676, 16.684], [0.306, 0.972, 15.811], [0.661, 9.29, 15.007], [8.786, 5.473, 17.455], [4.702, 10.339, 15.676], [4.253, 9.046, 17.106], [4.422, 4.361, 12.821], [2.636, 1.9, 15.944]]}, "run_times": ["melt and quench of 2 cells with the learned potential PET-MAD, 64 runs (166 atoms): 2,901 to 5,282 s each on 4 vCPUs (AMD EPYC, Intel Xeon).", "r²SCAN relaxation, 128 runs (166 atoms): 140 to 1,942 s each on 16 vCPUs (AMD EPYC, Intel Xeon).", "HSE06 single point, 4 runs (166 atoms): 425 to 568 s each on 16 vCPUs (AMD EPYC)."]}